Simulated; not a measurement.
{"formula": "Ca3C3Se", "space_group": "P3m1", "property": "Bader charges", "method": {"name": "r²SCAN, with Bader's analysis of the density", "program": "our DFT code", "known_error": "In our tests on over 100 crystals, our DFT code's and VASP's mean charges of an element differed by 0.01 e in the median, and by about 0.3 e at most, in perchlorates, where our DFT code's match a calculation with all the electrons."}, "notes": ["Sites are numbered by element in the order of the structure's list, and are given only where an element's atoms differ by 0.05 e or more.", "A Bader charge is not an oxidation state: in a salt it's usually smaller, and in an alloy it also counts how the atoms share the space.", "Our own script averages the atoms' charges, and gives any maximum of the density on a bond between two like atoms of a non-metal or metalloid to those atoms.", "The remaining notes are on the crystal's structure and ground state.", "The gap in r²SCAN is typically 20 to 30% too narrow, by our tests."], "caution": "The crystal's structure or ground state is in some doubt; see the notes after the results.", "values": {"mean_charges_e": {"Ca": 1.48, "C": -0.97, "Se": -1.52}, "charges_of_unlike_sites_e": {"Ca1": 1.46, "Ca2": 1.46, "Ca3": 1.52, "C1": -0.94, "C2": -1.22, "C3": -0.77}, "mean_basin_volumes_Å3": {"Ca": 14.7, "C": 20.0, "Se": 41.0}}, "structure": {"cell": {"a": 4.184, "c": 9.563}, "sites": [["Ca", "1a", 0, 0, 0], ["Ca", "1b", "1/3", "2/3", 0.3225], ["Ca", "1c", "2/3", "1/3", 0.6434], ["C", "1a", 0, 0, 0.2444], ["C", "1a", 0, 0, 0.3839], ["C", "1a", 0, 0, 0.5218], ["Se", "1b", "1/3", "2/3", 0.8465]], "relaxed_in": "r²SCAN", "starting_structure": "a calculated one from the Open Quantum Materials Database"}, "ground_state": {"method": "r²SCAN", "program": "our DFT code", "energy_above_hull_meV_per_atom": 133, "magnetic_order": "none"}, "notes_on_the_results": {"notes": ["The remaining notes are on the crystal's structure and ground state.", "The crystal's relaxation began in space group Cm with 7 atoms in the primitive cell, and ended within 0.03 Å of the higher symmetry of space group P3m1.", "Another structure of this formula, one from OQMD in space group P-6m2, lies 39 meV per atom below the crystal."]}, "run_times": {"this_property": ["Our DFT code, r²SCAN single point with Bader charges (7 atoms, 288 k-points): 31 s on 4 vCPUs (Intel Xeon)."]}}